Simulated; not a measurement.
{"formula": "CaYPt", "space_group": "C2/m", "property": "optical response and colour of a metal", "method": {"name": "r²SCAN", "program": "dft", "known_error": "In our tests on 21 metals, its reflectance near 633 nm missed the measured one by 4 percentage points in the median, but by 19 to 28 in copper, TiN and AuAl₂, and in an earlier test by 38 in VN."}, "notes": ["The spectrum is that of independent particles, without local fields or spin–orbit coupling. The free electrons' damping isn't calculated, but taken as 0.1 eV. The transitions between bands are smeared by 0.1 eV, and their lifetimes, which would smooth peaks and dips, are left out.", "A reflectance is a flat surface's at normal incidence, and the colour is that of its mirror reflection in daylight. They and ε are means over polarisations. The film is free-standing and has that mean ε, and the sunlight is AM1.5G. The sphere is far smaller than the wavelength, and a value for a range is a mean over photon energy.", "The lowest plasmon is taken as the first energy at which ε₁ rises through zero with an ε₂ under 2, or under 5 if that zero is sharp. The strongest peak of energy loss can lie far higher. Over 8 eV ε₁ often grazes zero, so the plasmon can be many eV wide, and another zero could have counted. Its energy hasn't been tested against measurement."], "structure": {"cell": {"a": 7.238, "b": 8.408, "c": 5.867, "beta": 100.89}, "sites": [["Ca", "4i", 0.2261, 0, 0.4343], ["Y", "4g", 0, 0.294, 0], ["Pt", "4i", 0.1819, 0, 0.9187]], "relaxed_in": "r²SCAN", "starting_structure": "a calculated one from the Alexandria database"}, "values": {"unscreened_plasma_energy_of_free_electrons_eV": 3.0, "least_unscreened_plasma_energy_over_polarisations_eV": 2.56, "polarisation_of_plasmon_and_onset": "in the direction in which the crystal conducts best", "lowest_plasmon_eV": 11.24, "interband_onset_eV": null, "reflectance_percent": {"450 nm": 40, "550 nm": 55, "633 nm": 56, "650 nm": 56}, "permittivity_at_633_nm": {"ε1": -4.6, "ε2": 14}, "interband_ε2": {"0.5 eV": 42, "0.75 eV": 44, "1 eV": 27, "1.25 eV": 21, "1.5 eV": 18, "2 eV": 13, "3 eV": 6.8, "5 eV": 5.6}, "plasmonic_quality_−ε1/ε2_at_633_nm": 0.34, "colour_CIELAB": {"L*": 78, "a*": -3, "b*": 14, "C*": 15}, "sunlight_absorbed_by_an_opaque_piece_percent": 44, "daylight_through_a_10_nm_film_percent": 40, "width_of_hyperbolic_range_eV": 0.0, "absorption_of_a_small_sphere_in_water_um2_per_um3": {"400 to 700 nm": 31, "700 to 1350 nm": 7.2}, "mean_interband_ε2_from_800_to_2500_nm": 30}, "ground_state": {"method": "r²SCAN", "program": "dft", "energy_above_hull_meV_per_atom": 62, "magnetic_order": "none"}, "notes_on_the_results": {"notes": ["The free electrons' plasma energy is 3.00 eV (3.3 at 9° from a, 3.1 along b and 2.6 nearly perpendicular to the ab plane). The plasmon is given for light polarised in the direction in which the crystal conducts best. That polarisation's ε₁ first rises through zero at 2.80 eV, but with an ε₂ of 6.9 that is too damped to count as a plasmon. The lowest zero that is sharp, or has little loss, is the plasmon at 11.24 eV.", "For light polarised in the direction in which the crystal conducts best, the ε₂ of the transitions between bands is already over 1 at 0.3 eV, the lowest energy that is looked at, so no onset is given. A clear window, in which it stays under 1 just above the plasmon, is looked for only where the plasmon lies under 5 eV.", "At 633 nm, depending on the polarisation, the reflectance runs from 52 to 57%, a contrast of 5 points.", "The absorption of a small sphere of it in water has no strong, clear peak between 0.5 and 5 eV, but rises to 70 μm² per μm³ by 5 eV. The sphere's plasmon needs ε₁ near −3.5 and a small ε₂.", "From 4.17 eV to 6.29 eV, ε₁ is negative for one polarisation and positive for another, and that is the widest of several such stretches. But to count as hyperbolic it has to be larger in size than ε₂ in both, and no such range is 0.05 eV wide. Within that stretch it comes nearest at 4.96 eV, where ε is −1.9 + 6.7i along b and 1.5 + 5.2i nearly perpendicular to the ab plane.", "The remaining notes are on the crystal's structure and ground state.", "Another structure of this formula, one from OQMD in space group Pnma, lies 52 meV per atom below the crystal."]}, "run_times": {"this_property": ["r²SCAN single point with independent-particle optics (6 atoms, 336 k-points, 168-point k-mesh for the optics, 118 bands, k·p interpolation between the k-points): 3.1 min on 4 vCPUs (Intel Xeon)."]}}